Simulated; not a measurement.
{"molecule": "Ag(PF3)", "what": "The cross section and rate for the ionisation of (trifluorophosphine)silver by electrons, with its polarisability, in the gas", "formula": "AgF3P", "ligands": {"PF3": "trifluorophosphine"}, "about": "Each species is calculated as one molecule in vacuum, in its lowest form found. Molecules are chosen to fill series, and some have never been made.", "series": ["The ions of M(PF3), in the gas", "The ions of AgL (L neutral), in the gas"], "method": {"structure": "The lowest form found of the neutral, a doublet, from starts that the learned potential OrbMol-v2 proposed. It was relaxed in ωB97X-D3(BJ), in PySCF.", "cross_section": "The binary-encounter-Bethe (BEB) model of Kim and Rudd (Phys. Rev. A 50, 3954), a formula with no fitted constant, on the binding and kinetic energies of Hartree–Fock orbitals from PySCF 2.15.1. Those are in def2-TZVP. The level with the largest share (97%) of the orbital that ωB97X-D3(BJ)'s ion lacks is moved to ωB97M-V's vertical ionisation energy, as is any that lies above that, and the others keep Hartree–Fock's energies, which are often too deep. The rates depend strongly on those levels, so they're rougher than the peak. It's the total over all the ions that a collision gives, but leaves out excitation followed by autoionisation. Orbitals of like energies are listed together. Atoms beyond Ne have that basis uncontracted, and SBKJC core potentials, after Huo and Kim (Chem. Phys. Lett. 319, 576). Ionisation from those cores is left out.", "on_G₀W₀'s_levels": "The same sum, on ωB97X-D3(BJ)'s orbitals in that basis, with their binding energies from PySCF's G₀W₀ (density-fitted, by analytic continuation), and with no level moved. Each estimates a band of the photoelectron spectrum, without spin–orbit coupling, though beyond about 20 eV a real band often breaks up into satellites. Levels that DFT puts deeper than 40 eV only keep DFT's energies, and are marked so. A level's make-up is Löwdin's, in the free atoms' orbitals. Each spin has levels of its own, which only roughly stand for the ion's multiplets.", "dipole_and_polarisability": "ωB97M-V without its VV10 term, in PySCF, with all electrons in x2c-TZVPPall and diffuse functions. The polarisability is the electronic part alone, from the dipole in small static fields."}, "checks_against_measurements": ["On 1 measured peak cross section of a transition metal's compound, BEB on Hartree–Fock's levels is off by 0.30 Å² (2.0%), but that is too few to judge. BEB on G₀W₀'s levels is off by 9.7%.", "The rates, and the cross sections away from the peak, aren't checked.", "On 23 measured first photoelectron bands of transition metals' compounds (mostly closed shells), G₀W₀ is off by a mean of 0.25 eV (2.6%) and at most 0.7 eV, which passes the limit of 5% that was set beforehand. Their deeper levels aren't checked.", "On 16 measured polarisabilities (of hydrides, halides, three metallocenes and OsO4), ωB97M-V is off by a mean of 0.31 Å³ (3.6%), which passes the limit of 6% that was set beforehand, as do its trends. It had no case like this one, so this counts as unchecked."], "vertical_ionisation_energy_eV": {"ωB97M-V": 6.79, "PBE0-D3(BJ)": 7.1, "r²SCAN-D4": 7.22, "B2GP-PLYP-D3(BJ)": 7.05, "CCSD(T)": 7.05}, "Hartree–Fock_orbitals_[binding_eV,kinetic_eV,electrons]": [[6.1, 12.4, 1, "moved to the ionisation energy"], [12.5, 59.7, 1], [12.8, 61.2, 1], [14.2, 92.9, 8], [15.1, 72.8, 2], [18.6, 90.0, 3], [18.9, 88.5, 3], [20.1, 81.7, 4], [21.3, 69.2, 2], [21.9, 75.1, 4], [25.4, 63.3, 2], [44.9, 104.7, 4], [46.4, 92.9, 2], [74.7, 75.6, 6], [116.4, 50.6, 2], [717.2, 1013.4, 6]], "BEB_cross_section_Å²": {"8 eV": 0.347, "10 eV": 0.881, "12 eV": 1.3, "15 eV": 1.93, "20 eV": 3.34, "30 eV": 6.07, "50 eV": 8.78, "70 eV": 9.75, "100 eV": 10.0, "200 eV": 8.85, "500 eV": 5.73, "1000 eV": 3.63}, "its_peak": {"eV": 96, "Å²": 10.0}, "BEB_rate_coefficient_for_Maxwellian_electrons_m³_per_s": {"kT = 2 eV": {"value": 9e-16, "with_the_methods'_highest_and_lowest_ionisation_energies": [6.6e-16, 9e-16]}, "kT = 3 eV": {"value": 3.9e-15, "with_the_methods'_highest_and_lowest_ionisation_energies": [3.2e-15, 3.9e-15]}, "kT = 5 eV": {"value": 1.6e-14, "with_the_methods'_highest_and_lowest_ionisation_energies": [1.4e-14, 1.6e-14]}, "kT = 10 eV": {"value": 6.8e-14, "with_the_methods'_highest_and_lowest_ionisation_energies": [6.3e-14, 6.8e-14]}}, "on_G₀W₀'s_levels": {"G₀W₀_levels_[binding_eV,kinetic_eV,electrons,make-up]": [[6.8, 17.0, 1, "77% Ag 5s"], [11.2, 72.9, 1, "52% Ag 4d"], [11.5, 74.3, 1, "56% Ag 4d"], [12.2, 91.7, 8, "100% Ag 4d"], [13.3, 66.0, 2, "44% Ag 4d, 24% F 2p"], [15.9, 92.8, 2, "100% F 2p"], [16.3, 89.1, 4, "97% F 2p"], [17.5, 81.9, 4, "98% F 2p"], [18.6, 64.3, 2, "78% F 2p"], [19.4, 75.8, 4, "84% F 2p"], [22.6, 63.6, 2, "60% F 2p, 24% P 3s"], [38.3, 105.4, 4, "88% F 2s"], [39.7, 90.5, 2, "76% F 2s"], [65.1, 76.2, 6, "100% Ag 4p", "DFT's"], [102.8, 51.5, 2, "100% Ag 4s", "DFT's"], [675.1, 1012.8, 6, "100% F 1s", "DFT's"]], "BEB_cross_section_Å²": {"8 eV": 0.284, "10 eV": 0.743, "12 eV": 1.15, "15 eV": 2.25, "20 eV": 4.26, "30 eV": 7.65, "50 eV": 10.8, "70 eV": 11.8, "100 eV": 12.1, "200 eV": 10.5, "500 eV": 6.74, "1000 eV": 4.24}, "its_peak": {"eV": 93, "Å²": 12.1}, "BEB_rate_coefficient_for_Maxwellian_electrons_m³_per_s": {"kT = 2 eV": 8.3e-16, "kT = 3 eV": 4e-15, "kT = 5 eV": 1.9e-14, "kT = 10 eV": 8.3e-14}, "agreement": "Its first level, at 6.83 eV, is 1% above ωB97M-V's vertical ionisation energy. Its peak is 21% above that on Hartree–Fock's levels, and its rate at kT = 3 eV is 2% above theirs."}, "in_ωB97M-V": {"dipole_moment_D": 1.03, "mean_polarisability_Å³": 13.6}, "atoms_in_ωB97X-D3(BJ)_Å": "Ag 0.000 0.000 0.000; F -2.429 1.636 -1.520; P -0.904 1.729 -1.882; F -0.885 0.721 -3.086; F -0.981 3.057 -2.734", "run_times": ["ωB97X-D3(BJ) relaxations of a neutral species, with its vibrations, and its single points in four functionals and with spin–orbit coupling, and its ions at that structure, its Hartree–Fock orbitals and its dipole in small fields, in PySCF (5 atoms): 1,389 s on 4 vCPUs (AMD EPYC).", "ωB97X-D3(BJ) single points of a neutral and its cation, with the neutral's Hartree–Fock orbitals and G0W0 levels, in PySCF (5 atoms): 97 s on 4 vCPUs (AMD EPYC)."]}